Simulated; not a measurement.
{"formula": "Zr5Pb3", "space_group": "P6_3/mcm", "property": "relaxed structure and ground state", "method": {"name": "r²SCAN0", "program": "dft", "in_general": "The crystal is relaxed with density functional theory in a plane-wave PAW code, using r²SCAN0, a hybrid of r²SCAN with a quarter of exact exchange, with spin. DFT starts from a learned potential's guess (PET-MAD or PET-OMat) where that lies near the starting structure, and from the starting structure too where the guess goes far. A few collinear magnetic orders are tried wherever a moment survives, and the relaxation keeps the starting symmetry unless such an order lowers it. All this is at 0 K, for perfectly ordered crystals, without zero-point energy, spin–orbit coupling, a Hubbard U or long-range dispersion forces. Here r²SCAN relaxes each crystal first and searches its magnetic orders. r²SCAN0 then relaxes it again on a coarser k-mesh, and its energy is corrected to the usual mesh by the change that r²SCAN shows between the two. In HSE06, where we tested it, that leaves an error of about 2 meV per atom in an insulator, and up to 20 in a metal. Where both functionals give a crystal no moments and a gap of over 0.15 eV, and r²SCAN shows that the coarser mesh displaces its structure, that is corrected in the same way."}, "notes": ["r²SCAN0 began from r²SCAN's result, and ran on a coarser k-mesh. Its energy is corrected to the usual mesh by the change that r²SCAN shows between the two, which in a metal leaves it uncertain by 5 to 20 meV per atom."], "structure": {"cell": {"a": 8.579, "c": 5.836}, "sites": [["Zr", "4d", "1/3", "2/3", 0], ["Zr", "6g", 0.2499, 0, 0.25], ["Pb", "6g", 0.6101, 0, 0.25]], "relaxed_in": "r²SCAN0", "starting_structure": "a measured one from the Crystallography Open Database", "before_relaxation": {"space_group": "P6_3/mcm", "cell": {"a": 8.529, "c": 5.852}, "sites": [["Zr", "4d", "1/3", "2/3", 0], ["Zr", "6g", 0.25, 0, 0.25], ["Pb", "6g", 0.61, 0, 0.25]]}}, "values": {"volume_Å3_per_atom": 23.25, "density_g_per_cm3": 9.62, "formation_energy_eV_per_atom": -0.491, "band_gap_eV": 0.0, "magnetic_order": "none"}, "measured": ["Measured at an unlisted temperature: a = 8.529 Å and c = 5.852 Å (Monatshefte für Chemie 84, 169, 1953; COD 1522609). The relaxed volume is 0.9% larger. In the measured cell, the relaxed fractional coordinates put every atom within 0.01 Å of its measured place."], "notes_on_the_results": {"notes": ["Relaxed Zr₅Pb₃: space group P6_3/mcm, 16 atoms in the primitive cell, 23.25 Å³ per atom, 9.62 g/cm³", "Neighbours: Zr1 has 8 Zr (2 at 2.92 and 6 at 3.59 Å) and 6 Pb at 3.03 Å. Zr2 has 5 Pb (2 at 2.94, 1 at 3.09 and 2 at 3.16 Å) and 10 Zr (4 at 3.59, 4 at 3.62 and 2 at 3.71 Å). Pb has 9 Zr at 2.94 to 3.16 Å and 2 Pb at 3.48 Å.", "Formation energy: −0.491 eV per atom, from ω-Zr (space group P6/mmm; r²SCAN0 puts this form 18 meV per atom lower than hcp Zr) and fcc Pb (space group Fm-3m).", "Magnetism: no moments. No lower state with moments came from a search in r²SCAN.", "r²SCAN had relaxed the crystal to 23.61 Å³ per atom.", "Band gap (r²SCAN0): none, so it is a metal."]}, "run_times": {"this_calculation": ["r²SCAN single point, 11 runs (16 atoms): from 7 s (45 k-points) to 67 s (96 k-points, spin-polarised, light settings) on 4 vCPUs (Intel Xeon), summing to 5.3 min.", "r²SCAN single point, 3 runs (16 atoms, 96 k-points, spin-polarised, light settings): 17 to 58 s each on 16 vCPUs, summing to 1.7 min.", "r²SCAN relaxation (16 atoms, 175 k-points, 5 steps): 11 s on 16 vCPUs (AMD EPYC).", "r²SCAN0 relaxation (16 atoms, 45 k-points, 5 steps): 7.4 min on 16 vCPUs (AMD EPYC).", "Together these used 2.8 vCPU-hours."]}}